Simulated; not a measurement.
{"film": "Ru", "face": "Ru(0001)", "precursor": "Ru(chd)(CO)3", "co_reactants": ["O2"], "abbreviations": {"chd": "1,3-cyclohexadiene, C6H8", "C6H6": "benzene, C6H6"}, "about": "A calculated cycle of thermal atomic layer deposition (ALD), in growth on one face of the film itself, so it says nothing of nucleation on another material. Its values are calculated, and use a measurement only where they say so. The precursor and the process may never have been tried, and volatility wasn't calculated. * marks an adsorbed species, (g) a gas and (s) a solid. Formulas show which atoms are joined, and no multiple bonds.", "caveat": "In rev-vdW-DF2's tests of this slab with Cl, CO and an adatom, a finer k-mesh than the energies' moved an energy of adsorption by up to 0.01 eV (0.5%), a wider cell (where the site was the same) by 0.01 eV (0.6%), and more held layers by 0.07 eV (3.3%), where the percentages are of those energies' mean size.", "series": ["Thermal ALD on Ru(0001) with O2, in which the metal's precursor changes", "Thermal ALD on Ru(0001) from Ru(chd)(CO)3, in which the co-reactant changes", "Thermal ALD from Ru(chd)(CO)3 and O2, in which the film or its face changes"], "conditions": "Ru(chd)(CO)3 at 10 Pa for 2 s, then O2 at 100 Pa for 10 s, each followed by 5 s in vacuum.", "method": {"slab": "The slab was cut from the crystal at rev-vdW-DF2's lattice (a = 2.711, c = 4.276 Å), and is 6.4 Å thick, with its lowest 50% of atoms held.", "dft": "Plane-wave PAW DFT in our DFT code. Each adsorbed fragment and each step was calculated alone on a slab about 11 to 14 Å wide. Learned potentials proposed poses and paths, and rev-vdW-DF2 gave the structures and the adsorbates' harmonic vibrations. r²SCAN+rVV10, optB88-vdW and RPBE are single points on those. optB88-vdW is close kin to rev-vdW-DF2, so their agreement shows little. RPBE has no dispersion, and can leave a molecule unbound on those structures, which acts as a false barrier to its landing, so its kinetics means little for bulky precursors.", "network": "The steps were listed by rule: the loss of each ligand, the scissions of small fragments, chosen transfers of H and of ligands, and the ways to volatile products. A step outside that list may be faster. A metal complex or silane that any of our cycles doses is taken only in the pose in which it lands, even where a step makes it on the face. Some have a form that is lower by 0.2 to about 2 eV, so such a step can be far too slow. A larger ligand breaks down only by the one or two routes that a rough search with the learned potential PET-MAD found easiest, and takes H in one order. That choice matters: for one Ru precursor, adding other cycles' carbon fragments cut the growth 7 to 600 times, and the precursor's own deposition thousands of times.", "rates": "Harmonic transition-state theory, on the adsorbates' own modes less a saddle's lowest, with those under 50 cm⁻¹ raised to that, and ideal gases with their full entropy. There's no tunnelling, and equivalent paths count once. Diffusion and a molecule's landing in its adsorbed state are assumed to have no barrier. An atom joins or leaves a solid, with no barrier, as a bare adatom. On a flat face a lone one usually lies well above the solid, so the last ligand may leave more easily at a real step or island. A metal atom can also do so with one of the face's O, as at a kink, and in a further run with one halogen. Either can give etching, which may or may not be real. Where DFT's layers of a compound film's own elements, or of Al or Zn, gather into islands, atoms also pass straight between those and the solids, which can speed etching as well as growth, though a step's values are a lone adatom's. Other atoms first have to leave theirs.", "simulation": "Our own mean-field rate equations, with 15 sites a nm² and nothing fitted to measurements, ran from the clean face for up to 100 cycles. Residues can go on building up for thousands, so even a growth that isn't marked as still changing may later fall, or stop. By-products never return, one with a metal, Si or B but no C or H leaves no faster than its vapour pressure in that functional allows (where it isn't also a reactant, and the calculated solids and 100 Pa of O2 can make it up; RPBE's is often many powers of ten above the others', and can give false etching), and the face keeps its structure. In a cycle, residues stay on top and block the face, and a solid that their chemical potentials favour is only noted. The precursor was also run by itself, on the steps that all its cycles on this face share, and once more with its metal's carbides, nitrides, oxides and phosphides free to grow and one atomic layer of the film within reach. Any carbon of its own can also become graphite, with no barrier, in a third such run, and in no other. In those three its own O, and its N except on a nitride, are crowded as its other fragments are. No other solid has a surface of its own, so the model can miss the growth of an oxide that ends a real window. The cycles ended sooner only where they repeated exactly, or were very slow to integrate. Any others are marked as still changing if their deposit varied by over 5% plus 0.005 atoms a nm² in the last 30, unless they swing. A swing's mean can depend on the time steps. Bare foreign adatoms that are under 1e-20 a site name no solid, unless the face also holds islands of them, or bare carbon chains.", "crowding": "A fragment's binding weakens as in DFT's layers of it, or of one with the same two or more atoms other than H, and steeply beyond the densest, which a small cell can make too sharp for a large ligand. Any other, and NH3, is raised by the layer's spreading pressure times its van der Waals footprint, and if it's volatile by at most its binding. Any attraction in DFT's layers is left out, unless single atoms gather into islands. A gas with a calculated vapour pressure counts as volatile above 1e-4 Pa, a sharp switch that can itself start or stop the growth. Only this cycle's own layers lend their curves, so another cycle on this face may crowd the same fragment differently. A molecule that may lie on top of the layer takes almost no room, so one that evaporates slowly can pile up past a layer. A metal complex's saddle is raised as its reactants are, and any other by the mean of its two sides. There are no hydrogen bonds between unlike species, so NH3 and H2O are hindered too much. In 5678 of our rev-vdW-DF2 calculations of a fragment or a saddle in a layer of another, made after this rule was chosen, the mean rise was 0.52 eV, and 0.80 eV by this rule, whose mean error was 0.50 eV (77% of the rises' mean size). 40% of those layers were of O, CO, Cl or F, and 75% on pure metals. A full layer can jam, since a step's products need their whole size in it, which can give a false lack of growth. Growth can be very sensitive to those sizes: making one residue 7% smaller cut one cycle's a hundredfold, and giving fragments that differ only in H their own sizes, in place of one, moved some onsets by over 200 K, in several functionals alike. The model also assumes that H crowds only H, that bare metal atoms crowd only each other, that a co-reactant's own O, N, halogen, Si, B, Al or Zn species crowd only each other (but for O beside a halide or oxide precursor), and that all the rest crowd each other. In DFT's layers those groups do crowd each other. The assumption stands in for a real layer's defects and for reactions on top of it, so the groups' amounts can add up to more than a real face holds. One further run has a single group. Where a layer was calculated in two cells, and its lone fragment binds more strongly in the wider one than in the narrower, that gain is left out, as is any smaller repulsion."}, "checks_against_measurements": ["This model missed our pass mark against published processes (70% of each outcome right, and temperatures within 50 K, better than guessing their median and 75% in order). So did an earlier version, whose cases guided its changes. It ran at its own doses, on flat faces, and is fitted to no case, but wasn't built blind to any. Growth counted, self-limited or not, at any temperature that the paper tried, unless one foreign solid stayed favoured. The figures are rev-vdW-DF2's. Its new cases are too few for a pass. Of 6 processes that grew the metal, it grew it in 3, but all of those are just old cases with one more dose. In 6 that grew an oxide or a nitride, it grew no metal, but nothing else either. For 7 precursors, its temperatures of decomposition were a mean 219 K from the published ones (42% of the absolute temperature; +162 K with its sign), or 120 K (23%; +40 K) if their carbon can become graphite, against 85 K for guessing their median. Many of the published ones are only upper bounds, and one is disputed. On the old cases, which are no test of the changes, it grew the metal in 19 of the 24 that did (RPBE in 4, and rev-vdW-DF2 in 2 if every adsorbate crowds every other), and wrongly in 3 of the 11 that didn't. It was off by 78 K (16%; +58 K) in 18 lowest reported temperatures of growth, against 47 K for guessing, and by 267 K (50%; +255 K) in 8 of decomposition, or 126 K (24%; +37 K) with graphite, against 86 K. Temperatures outside 50 to 650 °C count as those ends, and without graphite 9 of the 15 precursors didn't decompose below 650 °C. Most of the processes that grew the metal burn the ligands of Ru, Rh or Ir, and none confirms the model's growth from a chloride, or of a silicide or an aluminide.", "Against the tabulated enthalpies of 26 whole reactions of 12 precursors (halides, carbonyls and RuO₄), for each molecule of precursor, the mean absolute error was 1.57 eV (47% of the mean size) in rev-vdW-DF2, 1.59 (47%) in r²SCAN+rVV10, 1.94 (57%) in optB88-vdW and 1.76 (52%) in RPBE. Every one was too far uphill in every method, so the methods' spread doesn't show this error. VASP repeated three of them in all but RPBE, and was a further 0.05 to 0.36 eV uphill (2% to 13% of the error). In rev-vdW-DF2, 93 differences between them of over 0.3 eV (5.1 on average) were 15% off, and 95% had the right sign. So rev-vdW-DF2 missed our pass mark (0.5 eV and 15%). For 3 that burn two precursors' ligands, the mean absolute error was 5.53 eV (8.9% of the mean size) in rev-vdW-DF2, 4.46 (7.1%) in r²SCAN+rVV10, 5.67 (9.1%) in optB88-vdW and 4.88 (7.8%) in RPBE. So rev-vdW-DF2 missed our pass mark (the same).", "Against 15 barriers of small molecules on Ru, Rh, Ir and NiAl, derived from measurements (three are those of functionals that match molecular beams, one of them RPBE), the mean absolute error was 0.41 eV (46% of the mean size) in rev-vdW-DF2, 0.50 (55%) in r²SCAN+rVV10, 0.35 (39%) in optB88-vdW and 0.16 (18%) in RPBE. On average rev-vdW-DF2 put the 7 from the gas 0.56 eV (77%) too low, the 5 splittings on the surface 0.29 eV (31%) too low and the 3 recombinations 0.28 eV (22%) too high. In rev-vdW-DF2, 29 differences between them of over 0.2 eV (0.87 on average) were 58% off, and 86% had the right sign. So rev-vdW-DF2 missed our pass mark (0.2 eV and 25%, with differences under 50% off and 85% right in sign). RPBE met it. Trends between faces are barely tested. No measured case had a halogen, a precursor or a large ligand, or was on Mo or a silicide.", "Against 9 binding energies of H, O and small molecules on Ru, Rh and Ir, derived from measurements, the mean absolute error was 0.33 eV (29% of the mean size) in rev-vdW-DF2, 0.49 (43%) in r²SCAN+rVV10, 0.33 (29%) in optB88-vdW and 0.29 (25%) in RPBE. In rev-vdW-DF2, all of them were too strong. RPBE's error is mostly that of NH₃ and two alkanes, which it binds too weakly or not at all. In rev-vdW-DF2, 7 differences between them of over 0.2 eV (0.61 on average) were 25% off, and 100% had the right sign. So rev-vdW-DF2 missed our pass mark (0.2 eV and 25%, with differences under 50% off and 85% right in sign). Trends between faces are barely tested. No measured case had a halogen, a precursor or a large ligand, or was on Mo or a compound."], "this_network": {"fragments": 97, "steps": {"with a saddle": 154, "with no saddle on their lowest proposed path": 3, "with an estimated top": 5}, "layers": 11}, "how_steps_are_given": "Each functional's list is the reaction energy and the barrier (electronic, in eV), and log10 of the rate constant per second at 200, 300 and 400 °C. All are for the bare face, and count from reactants that lie apart, so crowding changes them. A rate is the constant times each reactant's coverage, and a landing's is for one site at its dose's pressure. The bonds and the prefactor are rev-vdW-DF2's, and the prefactor goes with the electronic barrier at 300 °C. The lists of fastest steps rank only scissions, chosen transfers and desorption, and not additions or most other reverse steps, which may be faster.", "cycle": {"simulation": "rev-vdW-DF2's at 75 °C", "outcome": "self-limited growth", "its last cycle's balance for each Ru atom, to two figures, without traces but with side reactions, which an endless supply of gas can make huge": "Ru(chd)(CO)3(g) + 1.5 O2(g) → Ru(s) + 0.085 chd(g) + 0.92 C6H6(g) + 3 CO2(g) + 0.92 H2(g)", "doubt": "For its gases to leave at 75 °C, the model's crowding has to weaken their binding: C6H6's by at least 1.2 eV. On a real face they may stay, or react in another way.", "route": "One closed route along that cycle's net flows, for one unit of Ru. Others run beside it, so its net reaction needn't be the balance.", "net": {"reaction": "Ru(chd)(CO)3(g) + 3/2 O2(g) → Ru(s) + C6H6(g) + 3 CO2(g) + H2(g)", "electronic energy, and free energy at 200, 300 and 400 °C with each gas at 1 bar, in eV": {"rev-vdW-DF2": [-6.98, -8.48, -8.76, -9.03], "r²SCAN+rVV10": [-6.8, -8.3, -8.58, -8.85], "optB88-vdW": [-6.96, -8.46, -8.74, -9.01], "RPBE": [-7.02, -8.52, -8.8, -9.07]}, "agreement": "The functionals agree on the sign at 300 °C, where they differ by up to 0.22 eV, or 3% of its mean size.", "by_other_methods": {"about": "Enthalpy at 298 K, partly from measurement. The gases and the solid's free atoms are in each method, in Gaussians, with rev-vdW-DF2's vibrations. The atoms condense by their elements' measured enthalpies of sublimation (CRC Handbook, 2000), and a compound forms from its elements in rev-vdW-DF2. It has no spin–orbit coupling, whose lowering of a heavy atom would put deposition further downhill. No rate or simulation uses it. Against the tabulated enthalpies of 12 reductions of gaseous halides and oxides by H₂, the mean absolute error was 0.46 eV (20% of the mean size) in ωB97M-V, 0.55 (23%) in ωB97M(2) and 0.35 (15%) in CCSD(T). So ωB97M-V missed our pass mark (0.5 eV and 15%). On the 26 reactions by which the slabs' methods were checked, the mean absolute error was 0.72 eV (21% of the mean size) in ωB97M-V, 0.85 (25%) in ωB97M(2) and 0.32 (9.4%) in CCSD(T). On the 3 that burn ligands, the mean absolute error was 1.68 eV (2.7% of the mean size) in ωB97M-V, 1.68 (2.7%) in ωB97M(2) and 0.32 (2.1%) in CCSD(T) (on the 1 that gave a value). No scored case had Rh or Ir.", "enthalpy_at_25_°C_eV": {"CCSD(T)": -7.06, "ωB97M-V": -7.63, "ωB97M(2)": -6.71}}}, "doses": [{"dose": "Ru(chd)(CO)3", "sum": "Ru(chd)(CO)3(g) → Ru(s) + C6H6(g) + H2(g) + 3 CO*", "steps": [{"step": "Ru(chd)(CO)3(g) → Ru(chd)(CO)3*", "rev-vdW-DF2": [-3.74, 0.0, 3.7, 3.7, 3.6], "r²SCAN+rVV10": [-4.39, 0.0, 3.7, 3.7, 3.6], "optB88-vdW": [-3.45, 0.0, 3.7, 3.7, 3.6], "RPBE": [0.0, 3.7, 3.7, 3.6]}, {"step": "Ru(chd)(CO)3* → Ru(cyclo[CH2CHCHCHCHCH])(CO)3* + H*", "rev-vdW-DF2": [-0.33, 0.54, 10.2, 10.9, 11.4], "r²SCAN+rVV10": [-0.39, 0.52, 10.5, 11.1, 11.6], "optB88-vdW": [-0.27, 0.59, 9.7, 10.5, 11.0], "RPBE": [0.07, 0.92, 6.2, 7.6, 8.6], "bonds_at_the_saddle": "C–H 1.42 Å", "log10_prefactor": 15.7}, {"step": "Ru(cyclo[CH2CHCHCHCHCH])(CO)3* → Ru(CO)3* + cyclo[CH2CHCHCHCHCH]*", "rev-vdW-DF2": [-1.02, 0.12, 12.1, 12.3, 12.5], "r²SCAN+rVV10": [-1.06, 0.16, 11.7, 12.0, 12.2], "optB88-vdW": [-1.04, 0.0, 13.0, 13.1, 13.1], "RPBE": [-1.02, 0.01, 13.0, 13.1, 13.1], "bonds_at_the_saddle": "Ru–C 2.49 Å", "log10_prefactor": 13.4}, {"step": "cyclo[CH2CHCHCHCHCH]* → C6H6* + H*", "rev-vdW-DF2": [-0.62, 0.47, 9.4, 10.1, 10.6], "r²SCAN+rVV10": [-0.7, 0.51, 9.0, 9.8, 10.3], "optB88-vdW": [-0.53, 0.53, 8.7, 9.5, 10.1], "RPBE": [-0.48, 0.55, 8.5, 9.4, 10.0], "bonds_at_the_saddle": "C–H 1.60 Å", "log10_prefactor": 14.2}, {"step": "C6H6* → C6H6(g)", "rev-vdW-DF2": [2.45, 2.45, -9.6, -5.1, -1.9], "r²SCAN+rVV10": [2.83, 2.83, -13.7, -8.5, -4.8], "optB88-vdW": [2.2, 2.2, -7.0, -2.9, -0.1], "RPBE": [0.64, 0.64, 9.6, 10.8, 11.6], "log10_prefactor": 16.4}, {"step": "Ru(CO)3* → Ru(CO)2* + CO*", "note": "Its top isn't a converged saddle, but is held where a learned potential's was.", "rev-vdW-DF2": [-0.11, 0.21, 11.0, 11.3, 11.6], "r²SCAN+rVV10": [-0.18, 0.24, 10.7, 11.1, 11.4], "optB88-vdW": [-0.08, 0.23, 10.8, 11.2, 11.5], "RPBE": [-0.05, 0.26, 10.4, 10.9, 11.2], "log10_prefactor": 13.2}, {"step": "Ru(CO)2* → Ru(CO)* + CO*", "rev-vdW-DF2": [0.18, 0.41, 9.1, 9.9, 10.5], "r²SCAN+rVV10": [0.25, 0.51, 8.0, 9.0, 9.7], "optB88-vdW": [0.07, 0.33, 10.0, 10.6, 11.1], "RPBE": [-0.23, 0.13, 12.1, 12.4, 12.6], "bonds_at_the_saddle": "Ru–O 3.27 Å", "log10_prefactor": 13.5}, {"step": "Ru(CO)* → Ru* + CO*", "rev-vdW-DF2": [-0.19, 0.27, 10.0, 10.5, 10.9], "r²SCAN+rVV10": [-0.21, 0.27, 9.9, 10.5, 10.8], "optB88-vdW": [-0.22, 0.26, 10.1, 10.5, 10.9], "RPBE": [-0.22, 0.31, 9.6, 10.2, 10.6], "bonds_at_the_saddle": "Ru–C 2.84 Å", "log10_prefactor": 12.9}, {"step": "2 H* → H2*, with no saddle by assumption", "note": "Many starts of H2* fell apart as they relaxed on the learned potential PET-MAD, so the simulation lets it split and rejoin with no saddle, beside any path that has one. DFT didn't test that.", "reaction_energy_eV": {"rev-vdW-DF2": 0.71, "r²SCAN+rVV10": 0.77, "optB88-vdW": 0.67, "RPBE": 0.66}}, {"step": "H2* → H2(g)", "rev-vdW-DF2": [0.52, 0.52, 9.1, 9.9, 10.5], "r²SCAN+rVV10": [0.69, 0.69, 7.3, 8.5, 9.3], "optB88-vdW": [0.44, 0.44, 9.9, 10.6, 11.1], "RPBE": [0.28, 0.28, 11.6, 12.0, 12.3], "log10_prefactor": 14.5}, {"step": "Ru* → Ru(s)", "reaction_energy_eV": {"rev-vdW-DF2": -1.34, "r²SCAN+rVV10": -1.37, "optB88-vdW": -1.26, "RPBE": -1.24}}]}, {"dose": "O2", "sum": "3/2 O2(g) + 3 CO* → 3 CO2(g)", "steps": [{"step": "O2(g) → O2*", "times": "3/2", "rev-vdW-DF2": [-1.0, 0.0, 5.2, 5.1, 5.1], "r²SCAN+rVV10": [-0.82, 0.0, 5.2, 5.1, 5.1], "optB88-vdW": [-1.02, 0.0, 5.2, 5.1, 5.1], "RPBE": [-0.36, 0.0, 5.2, 5.0, 4.7]}, {"step": "O2* → 2 O*, with no saddle by assumption", "times": "3/2", "note": "Many starts of O2* fell apart as they relaxed on the learned potential PET-MAD, so the simulation lets it split and rejoin with no saddle, beside any path that has one. DFT didn't test that.", "reaction_energy_eV": {"rev-vdW-DF2": -5.12, "r²SCAN+rVV10": -5.59, "optB88-vdW": -5.11, "RPBE": -4.73}}, {"step": "CO* + O* → CO2*", "times": "3", "rev-vdW-DF2": [1.39, 1.67, -4.9, -1.8, 0.4], "r²SCAN+rVV10": [1.45, 1.85, -6.7, -0.9], "optB88-vdW": [1.46, 1.68, -5.0, -1.9, 0.3], "RPBE": [1.5, 1.68, -4.9, -1.8, 0.3], "bonds_at_the_saddle": "O–C 1.69 Å", "log10_prefactor": 12.9}, {"step": "CO2* → CO2(g)", "times": "3", "rev-vdW-DF2": [0.5, 0.5, 10.9, 11.8, 12.4], "r²SCAN+rVV10": [0.74, 0.74, 8.3, 9.7, 10.6], "optB88-vdW": [0.45, 0.45, 11.4, 12.2, 12.8], "RPBE": [-0.37, 0.0, 13.0, 13.1, 13.1], "log10_prefactor": 16.2}]}]}, "competing_reactions": {"fastest_steps_of_each_reactant_and_ligand": {"Ru(chd)(CO)3*": [{"step": "Ru(chd)(CO)3* → Ru(chd)(CO)2* + CO*", "rev-vdW-DF2": [-0.52, 0.2, 11.0, 11.4, 11.7], "r²SCAN+rVV10": [-0.49, 0.23, 10.7, 11.2, 11.5], "optB88-vdW": [-0.64, 0.11, 12.0, 12.2, 12.4], "RPBE": [-0.77, 0.14, 11.6, 11.9, 12.1], "bonds_at_the_saddle": "Ru–C 2.72 Å", "log10_prefactor": 13.2}, {"step": "Ru(chd)(CO)3* → Ru(cyclo[CH2CHCHCHCHCH])(CO)3* + H*", "values": "as above"}, {"step": "Ru(chd)(CO)3* + O* → Ru(chd)(CO)2* + CO2*", "note": "Its top isn't a converged saddle, but is held where a learned potential's was.", "rev-vdW-DF2": [0.87, 1.57], "r²SCAN+rVV10": [0.96, 1.76, -3.7, -0.5, 1.8], "optB88-vdW": [0.82, 1.44, -0.3, 2.4, 4.3], "RPBE": [0.73, 1.53, 1.6, 3.6], "log10_prefactor": 15.0}, {"step": "Ru(chd)(CO)3* → Ru(chd)(CO)3(g)", "rev-vdW-DF2": [3.74, 3.74, -19.1, -12.2, -7.3], "r²SCAN+rVV10": [4.39, 4.39, -26.0, -17.9, -12.2], "optB88-vdW": [3.45, 3.45, -16.0, -9.6, -5.2], "RPBE": [8.0, 10.2, 11.7], "log10_prefactor": 20.7}], "O2*": [{"step": "O2* → 2 O*", "note": "Its lowest proposed path had no saddle. Any further barrier is the height of a pose on that path over the lowest one.", "rev-vdW-DF2": [-5.12, 0.0, 13.0, 13.1, 13.1], "r²SCAN+rVV10": [-5.59, 0.0, 13.0, 13.1, 13.1], "optB88-vdW": [-5.11, 0.0, 13.0, 13.1, 13.1], "RPBE": [-4.73, 0.0, 13.0, 13.1, 13.1], "log10_prefactor": 13.1}, {"step": "O2* → O2(g)", "rev-vdW-DF2": [1.0, 1.0, 5.8, 7.5, 8.7], "r²SCAN+rVV10": [0.82, 0.82, 7.7, 9.1, 10.1], "optB88-vdW": [1.02, 1.02, 5.5, 7.3, 8.5], "RPBE": [0.36, 0.36, 12.6, 13.1, 13.1], "log10_prefactor": 16.3}], "chd*": [{"step": "chd* → cyclo[CH2CHCHCHCHCH]* + H*", "rev-vdW-DF2": [-0.78, 0.02, 13.0, 13.1, 13.1], "r²SCAN+rVV10": [-0.83, 0.02, 13.0, 13.1, 13.1], "optB88-vdW": [-0.72, 0.09, 13.0, 13.1, 13.1], "RPBE": [-0.64, 0.1, 12.9, 12.9, 13.0], "bonds_at_the_saddle": "C–H 1.39 Å", "log10_prefactor": 13.2}, {"step": "chd* → chd(g)", "rev-vdW-DF2": [2.48, 2.48, -8.4, -3.8, -0.6], "r²SCAN+rVV10": [2.89, 2.89, -12.8, -7.4, -3.7], "optB88-vdW": [2.29, 2.29, -6.4, -2.1, 0.8], "RPBE": [0.72, 0.72, 10.3, 11.7, 12.6], "log10_prefactor": 18.0}], "CO*": [{"step": "CO* → CO(g)", "rev-vdW-DF2": [2.03, 2.03, -5.3, 0.8], "r²SCAN+rVV10": [2.22, 2.22, -7.3, -3.4, -0.6], "optB88-vdW": [1.99, 1.99, -4.8, -1.3, 1.1], "RPBE": [1.65, 1.65, 3.7], "log10_prefactor": 16.2}, {"step": "CO* → C* + O*", "rev-vdW-DF2": [-0.25, 2.03, -8.7, -5.1, -2.5], "r²SCAN+rVV10": [-0.44, 2.07, -9.1, -5.4, -2.8], "optB88-vdW": [-0.18, 2.13, -9.8, -5.9, -3.2], "RPBE": [0.21, 2.42, -12.9, -8.5, -5.4], "bonds_at_the_saddle": "C–O 1.77 Å", "log10_prefactor": 12.8}]}, "the_precursor_alone": {"about": "One dose and purge of the precursor on the clean face at 400 °C, in rev-vdW-DF2's simulation.", "gases_given_off_less_taken_up_per_nm2": {"CO(g)": 370000, "H2(g)": 120000, "Ru(chd)(CO)3(g)": -120000, "C6H6(g)": 120000, "chd(g)": 2.4}, "left_on_each_nm2": {"CCHC*": 0.75, "C2*": 0.13}, "one_of_its_routes": "Ru(chd)(CO)3(g) → Ru(s) + C6H6(g) + 3 CO(g) + H2(g)", "steps": [{"step": "Ru(chd)(CO)3(g) → Ru(chd)(CO)3*", "values": "as above"}, {"step": "Ru(chd)(CO)3* → Ru(cyclo[CH2CHCHCHCHCH])(CO)3* + H*", "values": "as above"}, {"step": "Ru(cyclo[CH2CHCHCHCHCH])(CO)3* → Ru(CO)3* + cyclo[CH2CHCHCHCHCH]*", "values": "as above"}, {"step": "cyclo[CH2CHCHCHCHCH]* → C6H6* + H*", "values": "as above"}, {"step": "C6H6* → C6H6(g)", "values": "as above"}, {"step": "Ru(CO)3* → Ru(CO)2* + CO*", "values": "as above"}, {"step": "Ru(CO)2* → Ru(CO)* + CO*", "values": "as above"}, {"step": "Ru(CO)* → Ru* + CO*", "values": "as above"}, {"step": "CO* → CO(g)", "times": "3", "values": "as above"}, {"step": "2 H* → H2*", "rev-vdW-DF2": [0.71, 0.75, 5.9, 7.5, 8.5], "r²SCAN+rVV10": [0.77, 0.79, 5.4, 7.0, 8.2], "optB88-vdW": [0.67, 0.72, 6.4, 7.9, 8.9], "RPBE": [0.66, 0.7, 6.5, 7.9, 9.0], "bonds_at_the_saddle": "H–H 1.18 Å", "log10_prefactor": 14.1}, {"step": "H2* → H2(g)", "values": "as above"}, {"step": "Ru* → Ru(s)", "values": "as above"}]}, "by_thermodynamics": {"about": "Each reactant's most favourable overall reaction by itself or with the film, whatever its rate, among the calculated solids and this network's gases, by rev-vdW-DF2's free energy at 300 °C.", "Ru(chd)(CO)3": {"reaction": "Ru(chd)(CO)3(g) → Ru(s) + 11/2 C(s) + 3/2 CO2(g) + 2 CH4(g)", "electronic energy, and free energy at 200, 300 and 400 °C with each gas at 1 bar, in eV": {"rev-vdW-DF2": [-3.62, -4.99, -5.26, -5.51], "r²SCAN+rVV10": [-3.72, -5.1, -5.36, -5.61], "optB88-vdW": [-3.59, -4.96, -5.23, -5.48], "RPBE": [-2.92, -4.29, -4.55, -4.81]}, "agreement": "The functionals agree on the sign at 300 °C, where they differ by up to 0.81 eV, or 16% of its mean size."}, "O2": {"reaction": "Ru(s) + O2(g) → RuO2(s)", "electronic energy, and free energy at 200, 300 and 400 °C with each gas at 1 bar, in eV": {"rev-vdW-DF2": [-3.52, -2.56, -2.37, -2.18], "r²SCAN+rVV10": [-3.73, -2.77, -2.58, -2.4], "optB88-vdW": [-3.79, -2.83, -2.64, -2.45], "RPBE": [-2.5, -1.54, -1.35, -1.16]}, "agreement": "The functionals agree on the sign at 300 °C, where they differ by up to 1.29 eV, or 58% of its mean size."}}, "decomposition_in_the_gas": {"method": "Single points in Gaussian bases in our DFT code, on PBE0-D3(BJ) structures, for the single steps that a search with the learned potential OrbMol-v2 found likeliest. Saddles have transition-state theory's rates, and bonds that break without one a ceiling, from rejoining at every collision. The rates are for 10 Pa of the vapour in 100 Pa of N2, and are forward ones alone, so less is lost where the products rejoin. Surfaces, chains and routes of several steps aren't counted, and can be far faster. Against 5 measured rates of silanes' and aluminium alkyls' eliminations at high pressure, the rates were off by a mean factor of 18.1 in ωB97M-V, 19.8 in PBE0-D3(BJ) and 86.0 in r²SCAN-D4. As free-energy barriers, in ωB97M-V, 8 differences between them of over 0.2 eV (0.68 on average) were 29% off, and 100% had the right sign. So ωB97M-V missed our pass mark (tenfold, with differences under 50% off and 85% right in sign). No transition metal's rate was checked, nor the slowing at low pressure. These rates aren't in the simulation.", "Ru(chd)(CO)3": {"fastest_at_400_°C": "Ru(chd)(CO)3 → Ru(chd)(CO)2 + CO", "doubts": ["A cyclic diene can pass its hydrogens to the metal and on to another ligand, or lose them as H2, in several steps, which the total lacks."], "log10 of a ceiling on the calculated channels' forward rate per second at 200, 300 and 400 °C": {"ωB97M-V": [0.9, 4.0, 5.7], "PBE0-D3(BJ)": [-1.1, 2.3, 4.6], "r²SCAN-D4": [-1.6, 1.9, 4.3], "ωB97M(2)": [-0.6, 2.7, 4.9], "CCSD(T)": [0.6, 3.7, 5.6]}}, "O2": {"fastest_at_400_°C": "O2 → 2 O", "log10 of a ceiling on the calculated channels' forward rate per second at 200, 300 and 400 °C": {"ωB97M-V": [-48.3, -38.7, -32.0], "PBE0-D3(BJ)": [-49.1, -39.4, -32.5], "r²SCAN-D4": [-51.4, -41.2, -34.1], "ωB97M(2)": [-47.9, -38.4, -31.7], "CCSD(T)": [-45.8, -36.6, -30.2]}}}}, "simulated_growth": {"about": "Simulated every 25 °C. Growth is the metal's atoms a nm² in the last cycle, and counts from 0.15. It's unlimited, as in chemical vapour deposition, if it's over 30 or if a dose of the precursor by itself still deposits over a quarter as much after 200 to 1,900 s of it, on the shared steps, which lack any traps or routes that this cycle's add. That deposit may then still be changing, by tenfold or more. What one reactant deposits otherwise is named at about that share, and etching is a net loss of the metal. Such rates assume an endless supply of gas. Self-limited growth needn't be saturated, since the cycle may clear the residues that stop a reactant by itself. A window is where growth is self-limited, the metal's share of the deposit is within 9 at.% of the film's, the precursor doesn't go on depositing with its residues, and no foreign solid is named. One is named only if it's favoured at the end of every dose (in unlimited growth, of the precursor's), among the elements and the incomplete set of compounds, nearly all binary, that were calculated. The face also has to hold over one atom a nm² of each of its foreign elements, even if only in whole ligands, so a solid may be favoured within a window too. Of several, the one that gains most for each of its atoms is named, though another may be more stable. All four functionals put every checked deposition from a halide, a carbonyl or RuO4 too far uphill, by about half of its enthalpy's mean size, so a lack of growth, or etching, may be false even where they agree.", "doubt": "The precursor's carbon has no sink in the model's main runs, so any that stays shuts the face, and limits the growth by assumption. A lack of deposition by the precursor alone, or a window's upper end, is therefore no sign that it's stable. In the other limit, if its carbon can also become graphite with no barrier, which may be too easy, the precursor alone first goes on depositing at 100 °C in rev-vdW-DF2. Only bare C atoms and chains become graphite, so any other fragments can jam the face, and delay that by over 100 K. RuO2 leaves as fast as its vapour pressure in the model allows at 500 °C in RPBE. That rate is an upper bound, and the pressure can be several powers of ten off, so any etching, onset or end of growth there is unsure. Whether rev-vdW-DF2 has a window rests on which adsorbates are assumed to crowd each other.", "rev-vdW-DF2": {"°C": [100, 200, 250, 300, 350, 400], "Ru in a cycle": [6.6, 49, 960, 11000, 75000, 130000, 120000], "Ru from the precursor alone, with no sink for its carbon": [0.81, 42, 960, 100000], "Ru from the precursor alone, if its residues can form solids, and its carbon graphite, with no barrier": [0.81, 42, 960, 11000, 76000, 130000, 120000], "C left in broken ligands by its first dose": [0, 0, 0, 0.075, 0.91, 4.7, 11]}, "r²SCAN+rVV10": {"outcomes": {"50 to 100 °C": "self-limited growth, with solid RuO2 favoured", "125 °C": "self-limited growth", "150 to 575 °C": "unlimited growth, with solid C favoured", "600 to 650 °C": "unlimited growth, with solid C favoured; the precursor by itself deposits more if its residues can form RuC (which is unstable to its elements at 300 °C, and so stands for an impure film)"}, "°C": [100, 200, 250, 300, 350, 400], "Ru in a cycle": [4.0, 11, 200, 2800, 25000, 120000, 120000], "Ru from the precursor alone, with no sink for its carbon": [0.19, 6.9, 190, 2700, 5500, 12000, 57000], "Ru from the precursor alone, if its residues can form solids, and its carbon graphite, with no barrier": [0.19, 6.9, 190, 2800, 25000, 120000, 120000], "still_changing_in_the_last_cycle": "75 °C", "C left in broken ligands by its first dose": [0, 0, 0, 0.014, 0.17, 1.1, 3.9]}, "optB88-vdW": {"outcomes": {"50 °C": "self-limited growth, with solid RuO2 favoured", "75 °C": "self-limited growth", "100 to 150 °C": "unlimited growth", "175 to 550 °C": "unlimited growth, with solid C favoured", "575 to 600 °C": "unlimited growth, with solid C favoured; the precursor by itself deposits more if its residues can form RuC (which is unstable to its elements at 300 °C, and so stands for an impure film)", "625 to 650 °C": "unlimited growth, with solid C favoured"}, "°C": [100, 200, 250, 300, 350, 400], "Ru in a cycle": [8.2, 110, 1900, 19000, 91000, 130000, 120000], "Ru from the precursor alone, with no sink for its carbon": [2.4, 100, 1900, 18000], "Ru from the precursor alone, if its residues can form solids, and its carbon graphite, with no barrier": [2.4, 100, 1900, 19000, 89000, 130000, 120000], "C left in broken ligands by its first dose": [0, 0, 0, 6.3]}, "RPBE": {"°C": [100, 200, 250, 300, 350, 400], "Ru in a cycle": [0, 0, 900, 2900, 7800, 16000], "Ru from the precursor alone, with no sink for its carbon": [900, 2700, 450, 110], "Ru from the precursor alone, if its residues can form solids, and its carbon graphite, with no barrier": [900, 2900, 7600, 12000], "C left in broken ligands by its first dose": [0, 0, 0, 0, 0.017, 0.49], "at_150_°C_where_the_cycles_give_no_growth": {"most_limiting_step": "Ru(cyclo[CH2CHCHCHCHCH])* → Ru* + cyclo[CH2CHCHCHCHCH]*, in the dose and purge of Ru(chd)(CO)3. Its barrier on the bare face is 0.95 eV. Made ten times faster both ways, it raises the growth a few cycles later from 1.5e-06 to 6.7e-06, the most of 2 tried that pile up no residue. Over the last 20 of 200 more cycles the mean growth is 6.6e-06 with that haste, and 1.5e-06 without. It makes a bare adatom, which real growth may not need."}}, "rev-vdW-DF2, if every adsorbate crowds every other": {"50 to 375 °C": "no growth of Ru, with solid RuO2 favoured", "400 to 525 °C": "unlimited growth, with solid C favoured", "550 °C": "etching", "575 to 600 °C": "etching; the precursor by itself deposits more if its residues can form RuC (which is unstable to its elements at 300 °C, and so stands for an impure film)", "625 to 650 °C": "etching"}}, "one_simulated_cycle": {"about": "Cycle 28 of rev-vdW-DF2's simulation at 75 °C, on each nm². Only the largest amounts are given.", "doses": [{"dose": "Ru(chd)(CO)3", "gases_given_off_less_taken_up": {"Ru(chd)(CO)3(g)": -5.3, "C6H6(g)": 4.8, "CO2(g)": 4.4, "H2(g)": 4.2, "chd(g)": 0.45, "CO(g)": 0.071}, "left_after_its_purge": {"O*": 12, "CO*": 11, "H*": 5.1}}, {"dose": "O2", "gases_given_off_less_taken_up": {"CO2(g)": 11, "O2(g)": -7.9, "H2(g)": 0.58}, "left_after_its_purge": {"O*": 16, "H*": 3.9}}]}, "simulated_window_up_to_400_°C": {"rev-vdW-DF2": "50 to 100 °C", "r²SCAN+rVV10": "125 °C", "optB88-vdW": "75 °C", "RPBE": "none", "agreement": "The functionals disagree on whether there is one.", "rev-vdW-DF2, if every adsorbate crowds every other": "none", "what the precursor's own deposition leaves of each window if its carbon can also become graphite with no barrier": {"rev-vdW-DF2": "50 to 100 °C", "r²SCAN+rVV10": "125 °C", "optB88-vdW": "75 °C"}, "caveat": "Within rev-vdW-DF2's window, a long dose of the precursor by itself favours solid C. It might go on decomposing on that solid, which the model can't show, so a real window may end far lower.", "solids_within_a_cycle": "At 75 °C rev-vdW-DF2 favours solid RuO2 after O2, by 0.86 eV an atom. The model keeps such atoms on top, for another dose to remove, so a real film may be less pure, or that solid.", "self-limited growth, without the window's other conditions": {"rev-vdW-DF2": "50 to 100 °C", "r²SCAN+rVV10": "50 to 125 °C", "optB88-vdW": "50 to 75 °C", "RPBE": "none"}}}